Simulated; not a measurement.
{"formula": "CeIr2", "space_group": "Fd-3m", "property": "orbital make-up of the electronic states", "method": {"name": "r²SCAN, with Löwdin's projections of the states", "program": "our DFT code", "known_error": "In our tests on 61 crystals, our DFT code and VASP agreed within 0.05 eV on a centre and 1 point on a share nine times in ten, but another choice of orbitals often changes a share by 10 to 60% of itself, and typically moves a centre by 0.1 eV, or by 0.3 for an early metal's d and 0.7 for a metal's p."}, "notes": ["Our DFT code projects the states on free atoms' orbitals, made orthogonal by Löwdin's method, and our own script averages over energy, so counts and shares are approximate.", "A shell's centre is the mean energy of the middle 80% of its filled states, over all its element's atoms, and its marks are the means around their 10% and 90% points. Its count includes its share of the bonds, so a formally empty shell has one too.", "Energies are from the Fermi level, and states are counted down to −12 eV, or −17 for Ce 5d. A shell may have gaps between its marks, so its centre is a mean and needn't be a level. Weight in a distant band can pull a mark far out, and the centre too.", "Densities of states are of both spins, and are converged to about 5%, except beside narrow peaks and in dips. Those at the Fermi level are averaged over about 0.1 eV, so beside a steep edge they take in its tail.", "The rest of the states lies in shells that aren't named, such as most elements' outer s, or in no orbital, as between the atoms. Most metals' empty p shells aren't projected on, so their neighbours' counts and shares take in part of that weight.", "The d shell of Ce is wide enough to take in part of the neighbours' states, so its weight in the filled states and at the Fermi level can be too high.", "These states are calculated without spin–orbit coupling, which would split Ce 4f and Ir 5d.", "The remaining notes are on the crystal's structure and ground state.", "r²SCAN leaves the 4f electron of trivalent Ce at the Fermi level, which can make an insulator a metal. A partly filled 4f shell has several states in r²SCAN, and a calculation can end in one that is up to 0.1 eV per atom above the lowest."], "caution": "The crystal's structure or ground state is in some doubt; see the notes after the results.", "structure": {"origin_choice": 2, "cell": {"a": 7.584}, "sites": [["Ce", "8a", 0.125, 0.125, 0.125], ["Ir", "16d", 0.5, 0.5, 0.5]], "relaxed_in": "r²SCAN", "starting_structure": "a calculated one from the Materials Project"}, "values": {"filled_shells": {"Ce 5d": {"electrons_per_atom": 2.4, "centre_eV": -3.12, "lower_mark_eV": -5.7, "upper_mark_eV": -0.6}, "Ce 4f": {"electrons_per_atom": 1.1, "centre_eV": -0.95, "lower_mark_eV": -3.3, "upper_mark_eV": -0.1}, "Ir 5d": {"electrons_per_atom": 7.9, "centre_eV": -3.07, "lower_mark_eV": -5.3, "upper_mark_eV": -0.9}}, "states_at_the_fermi_level_per_eV_per_atom": 1.36, "mean_states_per_eV_per_atom_in_ranges_from_the_fermi_level": {"−1.5 to 0 eV": 1.18, "−0.3 to 0 eV": 1.11, "0 to 0.3 eV": 1.74, "0 to 1.5 eV": 3.33}, "shares_at_the_fermi_level_percent": {"Ce 4f": 50, "Ir 5d": 24, "Ce 5d": 18, "the rest": 9}, "states_at_the_fermi_level_per_eV_per_atom_of_its_element": {"Ce 5d": 0.71, "Ce 4f": 2.04, "Ir 5d": 0.48}}, "ground_state": {"method": "r²SCAN", "program": "our DFT code", "energy_above_hull_meV_per_atom": 0, "magnetic_order": "ferromagnetic", "kind_of_order_is_decided_in_this_method": false}, "notes_on_the_results": {"notes": ["Within 1.5 eV of the Fermi level the density of states, per eV and atom and averaged over about 0.1 eV, is highest (6.35) at +0.70 eV. It stays above half of that from +0.33 to +1.08 eV. Within 1.5 eV of the Fermi level it is lowest (0.47) at −0.80 eV.", "The remaining notes are on the crystal's structure and ground state.", "The magnetic order is undecided, since the lowest states are too close to rank with confidence. DFT often gives a metal weak moments that the real one lacks, so this one's may not be real."]}, "run_times": {"this_property": ["Our DFT code, r²SCAN single point with density of states (6 atoms, 8×8×8 k-mesh, 15×15×15 k-mesh for the density of states, spin-polarised): 2.8 min on 4 vCPUs (AMD EPYC)."]}}